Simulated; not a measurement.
{"material": "amorphous Hf₅₁Al₃₀La₁₉ oxide", "family": "amorphous high-κ oxides", "design": {"base": "Hf", "second": "La", "second_percent": 19, "third": "Al", "third_percent": 30, "fourth": null, "fourth_percent": 0, "nitrogen": 0}, "nominal_atomic_percent": {"Al": 10.89, "Hf": 18.51, "La": 6.9, "O": 63.7}, "method": "The learned potential PET-MAD-S 1.6 cooled 6 melts of about 101 atoms (starting temperature 4100 to 4400 K) at 91 to 98 K/ps, with its pressure corrected to DFT's, to 45% of their starting temperature, and then to 300 K in a few ps. r²SCAN+rVV10 then relaxed each glass's atoms and volume at 0 K. Springs kept the hot anions from pairing. So fast a quench leaves more disorder than a real glass has, and the composition may really crystallise or unmix. VASP then calculated the cells in r²SCAN+rVV10 at one k-point, without spin. A cell counts as relaxed if no force is over 0.15 eV/Å. A learned potential proposes how the ions follow a strain or a field, and directions in which it slides are pinned. That can leave one cell's modulus a fifth too high. The moduli are Voigt's averages, an upper bound. Neighbours are counted within 1.32 times the cation's usual distance to its three nearest anions, and their means are over the cations. The mean bond length averages each kind of bond's median. The formation energy is from the elements' crystals and molecules, whose runs had their own cutoff and k-meshes, with no correction. The electrons' responses are plain r²SCAN's. The spectrum is of independent electrons on a finer mesh, with the empty bands raised by HSE06's shift. Tauc's line is fitted where α is 30,000 to 200,000 per cm, and no gap is given where it ends well below the cells' lowest transitions. The index is at 633 nm, from ε∞ in a finite field, with that spectrum's dispersion.", "check_against_measurements": {"summary": "Against measurements on dense films and bulk glasses of oxides and oxynitrides, this method's mean error, and its root-mean-square error in a change, were: density 1% low and 5% (45 cases); Young's modulus 18% low and 21% (29 cases); index 1% high and 3% (34 cases); dielectric constant κ 3% low and 37% (76 cases); Tauc gap 13% low and 23% (31 cases, and 1 with no value). Over amorphous materials of all sorts, they were 1% high and 2% for 50 bond lengths, and 1% high and 13% for 53 coordination numbers. No formation energy or thermal conductivity was compared.", "properties": {"density": {"bar": "met", "least_change_taken_as_resolved": "12%"}, "Young's modulus": {"bar": "missed, with an error in a change of 21% (23% among films), against a bar of 11% and 64% for predicting no change", "least_change_taken_as_resolved": "26%"}, "refractive index": {"bar": "missed, with an error in a change of 4.1% among films, against a bar of 3.5% and 19% for predicting no change", "least_change_taken_as_resolved": "7%"}, "dielectric constant κ": {"bar": "missed, with an error in a change of 37% (45% among films), against a bar of 15% and 90% for predicting no change", "least_change_taken_as_resolved": "57%"}, "Tauc gap": {"bar": "missed, with an error in a change of 23%, against a bar of 9% and 39% for predicting no change", "least_change_taken_as_resolved": "26%"}, "mean bond length": {"bar": "missed, with an error in a change of 2.7% among films, against a bar of 2% and 22% for predicting no change", "least_change_taken_as_resolved": "4%"}, "mean coordination number": {"bar": "missed, with an error in a change of 13% (15% among films), against a bar of 10% and 69% for predicting no change", "least_change_taken_as_resolved": "17%"}}}, "density_g_per_cm3": {"mean": 7.272, "standard_error": 0.057, "cells": 6}, "youngs_modulus_gpa": {"mean": 133.029, "standard_error": 6.299, "cells": 6}, "refractive_index": {"mean": 1.978, "standard_error": 0.006, "cells": 4}, "static_dielectric_constant": {"mean": 17.373, "standard_error": 0.505, "cells": 4}, "tauc_gap_ev": {"mean": 5.69, "standard_error": 0.037, "cells": 4}, "mean_coordination": {"mean": 5.945, "standard_error": 0.032, "cells": 6}, "mean_bond_length_angstrom": {"mean": 2.132, "standard_error": 0.005, "cells": 6}, "formation_energy_ev_per_atom": {"mean": -3.615, "standard_error": 0.007, "cells": 6}, "reuss_lower_bound_on_youngs_modulus_gpa": 121.474, "neighbours": {"Al": {"O": {"number": 4.5, "median_distance_angstrom": 1.795}}, "Hf": {"O": {"number": 6.134, "median_distance_angstrom": 2.088}}, "La": {"O": {"number": 7.714, "median_distance_angstrom": 2.534}}, "O": {"Al": {"number": 0.769, "median_distance_angstrom": 1.795}, "Hf": {"number": 1.78, "median_distance_angstrom": 2.088}, "La": {"number": 0.839, "median_distance_angstrom": 2.534}}}, "spectrum": {"note": "Near and below the gap it includes the defect states that so fast a quench leaves.", "photon_energy_ev": [4.7, 5.2, 5.7, 6.2, 6.7, 7.2, 7.7, 8.2, 8.7], "epsilon_2": [0.0, 0.002, 0.048, 0.33, 1.153, 2.489, 3.687, 4.236, 4.526]}, "notes_on_the_results": {"remarks": ["HSE06's highest filled and lowest empty levels at Γ, which may be a defect's, lie 5.25, 5.70, 5.11, 5.62 eV apart in the cells. It puts the six levels on each side of the gap 1.17 eV further apart, on average, than r²SCAN does.", "Tauc's line is fitted to the cells' mean r²SCAN spectrum of independent electrons, raised by that much, where α is 30,000 to 200,000 cm⁻¹. α first reaches 10,000 cm⁻¹ at 5.85 eV and 100,000 cm⁻¹ at 6.50 eV.", "The cells' own indices are 1.990, 1.974, 1.962, 1.984, and those cells' mean density is 7.266 g/cm³."]}, "run_times": ["melt and quench on the learned potential PET-MAD-S 1.6 (with VASP's single points, to correct its pressure), 6 runs (99 to 102 atoms): 6,012 to 7,944 s each on 4 vCPUs (AMD EPYC).", "r²SCAN+rVV10 relaxation in VASP, 6 runs (99 to 102 atoms): 480 to 1,044 s each on 16 vCPUs (AMD EPYC).", "r²SCAN response to a field in VASP, 4 runs (99 to 102 atoms): 1,611 to 2,653 s each on 16 vCPUs (AMD EPYC, Intel Xeon).", "r²SCAN+rVV10 force constants in VASP, 4 runs (99 to 102 atoms): 883 to 1,594 s each on 16 vCPUs (AMD EPYC, Intel Xeon).", "r²SCAN+rVV10 elastic constants in VASP, 6 runs (99 to 102 atoms): 1,042 to 3,255 s each on 16 vCPUs (AMD EPYC, Intel Xeon).", "HSE06 levels in VASP, 4 runs (99 to 102 atoms): 264 to 452 s each on 16 vCPUs (AMD EPYC, Intel Xeon).", "r²SCAN optical spectrum in VASP, 4 runs (99 to 102 atoms): 811 to 1,057 s each on 16 vCPUs (AMD EPYC, Intel Xeon)."]}